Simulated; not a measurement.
{"formula": "AgSbTeSe", "space_group": "Cm", "property": "electric field gradients and quadrupole couplings", "method": {"name": "r²SCAN+rVV10", "program": "dft", "known_error": "These runs use's own PAW data, which differ from the ground state's."}, "notes": ["The gradients are for atoms at rest. Vzz is the tensor's principal value of largest size. A coupling is the size of eQVzz/h, for the isotope's tabulated quadrupole moment Q (Stone, IAEA, INDC(NDS)-0833, 2021).", "Spin–orbit coupling is left out, which can move the gradients at and beside Sb and Te. In our tests it moved some heavy elements' by next to nothing, and Bi's in Bi₂Se₃ by over half.", "The remaining notes are on the crystal's structure and ground state.", "r²SCAN+rVV10 puts Cu's and Ag's filled d levels too high, so such a compound's gap is typically 0.6 to 1.1 eV too narrow, and can close."], "caution": "Some of these results are doubtful; see the notes after them.", "structure": {"cell": {"a": 6.103, "b": 6.004, "c": 5.957, "beta": 90.73}, "sites": [["Ag", "2a", 0, 0, 0], ["Sb", "2a", 0.4381, 0, 0.4633], ["Te", "2a", 0.909, 0, 0.5341], ["Se", "2a", 0.4416, 0, 0.0413]], "relaxed_in": "r²SCAN+rVV10", "starting_structure": "a calculated one from the Alexandria database"}, "values": {"sites": {"Ag": {"Vzz_1e21_V_per_m2": -4.05, "asymmetry": 0.57}, "Sb": {"Vzz_1e21_V_per_m2": -13.9, "asymmetry": 0.05, "Vzz_axis": "at 17° to its shortest bond (to Se)", "isotope": "121Sb", "quadrupole_coupling_size_MHz": 183, "highest_NQR_line_MHz": 54.8}, "Te": {"Vzz_1e21_V_per_m2": -37.0, "asymmetry": 0.09}, "Se": {"Vzz_1e21_V_per_m2": 27.0, "asymmetry": 0.1}}}, "ground_state": {"method": "r²SCAN+rVV10", "program": "dft", "energy_above_hull_meV_per_atom": 80, "magnetic_order": "none"}, "notes_on_the_results": {"notes": ["By Löwdin's projections in the DFT code, Sb's p orbital along the axis of Vzz holds 0.94 electrons, and the two across it 0.93 each on average. These counts move charge from anions to cations, so they compare only between sites with like neighbours, and to about 0.03 electron. In our tests an imbalance of under 0.2 electron followed the gradient poorly.", "At Ag, Te and Se, a coarser mesh of k-points may change the gradient by up to a quarter, or by 0.04 × 10²¹ V/m² where it is small.", "The remaining notes are on the crystal's structure and ground state.", "Another structure of this formula, one from the Materials Project in space group P4/mmm, lies 5 meV per atom below the crystal."]}, "run_times": {"this_property": ["r²SCAN+rVV10 single point with electric field gradients (4 atoms, 9,408 k-points): 2.2 min on 16 vCPUs (Intel Xeon).", "r²SCAN+rVV10 single point with electric field gradients on a coarser k-mesh as a check (4 atoms, 3,600 k-points): 3.4 min on 4 vCPUs (Intel Xeon).", "r²SCAN+rVV10 single point (4 atoms, 405 k-points): 29 s on 4 vCPUs (AMD EPYC).", "Together these used 51 vCPU-minutes."]}}